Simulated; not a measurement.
{"formula": "BaLa2YRu", "space_group": "P4/mmm", "property": "orbital make-up of the electronic states", "method": {"name": "r²SCAN, with Löwdin's projections of the states", "program": "our DFT code", "known_error": "In our tests on 61 crystals, our DFT code and VASP agreed within 0.05 eV on a centre and 1 point on a share nine times in ten, but another choice of orbitals often changes a share by 10 to 60% of itself, and typically moves a centre by 0.1 eV, or by 0.3 for an early metal's d and 0.7 for a metal's p."}, "notes": ["Our DFT code projects the states on free atoms' orbitals, made orthogonal by Löwdin's method, and our own script averages over energy, so counts and shares are approximate.", "A shell's centre is the mean energy of the middle 80% of its filled states, over all its element's atoms, and its marks are the means around their 10% and 90% points. Its count includes its share of the bonds, so a formally empty shell has one too.", "Energies are from the Fermi level, and states are counted down to −12 eV, or −17 for Ba 5p, La 5d and Y 4d. A shell may have gaps between its marks, so its centre is a mean and needn't be a level. Weight in a distant band can pull a mark far out, and the centre too.", "Densities of states are of both spins, and are converged to about 5%, except beside narrow peaks and in dips. Those at the Fermi level are averaged over about 0.1 eV, so beside a steep edge they take in its tail.", "The rest of the states lies in shells that aren't named, such as most elements' outer s, or in no orbital, as between the atoms. Most metals' empty p shells aren't projected on, so their neighbours' counts and shares take in part of that weight.", "The empty d shell of Ba is projected on for the shares, and not for the counts.", "The d shells of Ba, La and Y are wide enough to take in part of the neighbours' states, so their weight in the filled states and at the Fermi level can be too high.", "The f shell of La is empty in the free atom, so its count is mixed in from other states, and its weight in the filled states and at the Fermi level depends much on the projection.", "These states are calculated without spin–orbit coupling, which would split Ba 5p."], "values": {"filled_shells": {"Ba 5p": {"electrons_per_atom": 5.9, "centre_eV": -14.34, "lower_mark_eV": -14.4, "upper_mark_eV": -14.3}, "La 5d": {"electrons_per_atom": 2.4, "centre_eV": -1.52, "lower_mark_eV": -2.8, "upper_mark_eV": -0.3}, "La 4f": {"electrons_per_atom": 0.2, "centre_eV": -1.49, "lower_mark_eV": -2.5, "upper_mark_eV": -0.2}, "Y 4d": {"electrons_per_atom": 1.8, "centre_eV": -1.37, "lower_mark_eV": -2.8, "upper_mark_eV": -0.3}, "Ru 4d": {"electrons_per_atom": 7.5, "centre_eV": -2.28, "lower_mark_eV": -2.8, "upper_mark_eV": -1.3}}, "states_at_the_fermi_level_per_eV_per_atom": 0.97, "mean_states_per_eV_per_atom_in_ranges_from_the_fermi_level": {"−1.5 to 0 eV": 0.95, "−0.3 to 0 eV": 0.81, "0 to 0.3 eV": 1.26, "0 to 1.5 eV": 1.48}, "shares_at_the_fermi_level_percent": {"La 5d": 39, "Ba 5d": 17, "Y 4d": 13, "Ru 4d": 6, "La 4f": 5, "the rest": 20}, "states_at_the_fermi_level_per_eV_per_atom_of_its_element": {"Ba 5d": 0.82, "La 5d": 0.94, "La 4f": 0.11, "Y 4d": 0.63, "Ru 4d": 0.31}}, "structure": {"cell": {"a": 5.627, "c": 5.749}, "sites": [["Ba", "1a", 0, 0, 0], ["La", "2e", 0, 0.5, 0.5], ["Y", "1c", 0.5, 0.5, 0], ["Ru", "1d", 0.5, 0.5, 0.5]], "relaxed_in": "r²SCAN", "starting_structure": "a calculated one from the Alexandria database"}, "ground_state": {"method": "r²SCAN", "program": "our DFT code", "energy_above_hull_meV_per_atom": 96, "magnetic_order": "none"}, "notes_on_the_results": {"notes": ["Within 1.5 eV of the Fermi level the density of states, per eV and atom and averaged over about 0.1 eV, is highest (2.10) at the upper end of that range. Within 1.5 eV of the Fermi level it is lowest (0.67) at −0.35 eV."]}, "run_times": {"this_property": ["Our DFT code, r²SCAN single point with density of states, 2 runs (5 atoms, 294 k-points, 12×12×12 k-mesh for the density of states): 29 to 30 s each on 4 vCPUs (AMD EPYC).", "Of these, the runs added for the analysis of the shells (methods run: r²SCAN) used 1.9 vCPU-minutes.", "Of these, the runs added for the analysis of the Fermi level (methods run: r²SCAN) used 2.0 vCPU-minutes.", "A calculation may also rest on runs that weren't added for it."]}}